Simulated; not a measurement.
{"formula": "ZrCoNiSn", "space_group": "F-43m", "property": "magnetic ground state among collinear orders", "method": {"name": "r²SCAN", "program": "dft", "known_error": "On metals of V to Ni other than oxides and halides in our tests, it told rightly whether a magnet has a net moment or is an antiferromagnet in 82 of 96, made strong magnets' net moments 14% too large on average, and gave moments to 13 of 22 that have no magnetic order. Its competing phases and elements may have used any of our builds. Put on one zero, their energies agreed within 0.13 meV per atom in nine of ten, but about one magnetic run in fifty ended in another state."}, "notes": ["The moments are spins alone, and a site's is that within a sphere whose radius is about 0.4 of its atom's shortest bond.", "The values with spin–orbit coupling rest on a further run, with no atom moved and the spins started along c. All the others leave it out.", "r²SCAN puts the magnetic metals Cr, Fe and Co too low in energy beside many of their compounds, so one that has been made can seem unstable, most of all where that element is among its competing phases.", "Plain r²SCAN's moments in the antiferromagnetic metals that we tested were about right where the measured ones are large, but 1 to 2 μB too high where those are about 2 μB or less. Plain r²SCAN also gives moments, small or large, to many metals that have no magnetic order."], "caution": "Some of these results are doubtful; see the notes after them.", "structure": {"cell": {"a": 6.287}, "sites": [["Zr", "4a", 0, 0, 0], ["Co", "4c", 0.25, 0.25, 0.25], ["Ni", "4d", 0.75, 0.75, 0.75], ["Sn", "4b", 0.5, 0.5, 0.5]], "relaxed_in": "r²SCAN", "starting_structure": "a calculated one from the Open Quantum Materials Database"}, "values": {"magnetic_order": "antiferromagnetic", "kind_of_order_is_decided_in_this_method": true, "net_moment_μB_per_formula_unit": 0.0, "site_moments_μB": {"Co": [1.5, -1.5], "Ni": [0.14, -0.14]}, "with_spin_orbit": {"sizes_of_spin_moments_μB": {"Co": 1.5}}, "without_it_on_the_same_k_points": {"sizes_of_spin_moments_μB": {"Co": 1.5}}, "list_of_orders": [{"order": "the ground state's order (spins opposed in half of the Co–Co pairs at 4.45 Å and all at 6.29 Å)", "energy_meV_per_magnetic_atom": -33}, {"order": "spins opposed in 2/3 of the Co–Co pairs at 4.45 Å and 1/3 at 6.29 Å", "energy_meV_per_magnetic_atom": -3.7}, {"order": "parallel spins", "energy_meV_per_magnetic_atom": 0}, {"order": "spins opposed in 2/3 of the Co–Co pairs at 4.45 Å and none at 6.29 Å", "energy_meV_per_magnetic_atom": 13.5}]}, "ground_state": {"method": "r²SCAN", "program": "dft", "energy_above_hull_meV_per_atom": 165}, "notes_on_the_results": {"notes": ["By their coarse meshes of k-points, the list's energies can be several meV off.", "Spins are opposed in half of the Co–Co pairs at 4.45 Å and in all at 6.29 Å. The spins form alternating (111) layers, 3.6 Å apart.", "This is the lowest state found from six collinear starts. The list's distances and energies, per Co, are from rougher runs with fewer k-points, on the structure relaxed from parallel spins. With the two compared states relaxed and with the full k-points, this state lies 34 meV per Co below parallel spins. The list leaves out the state without moments, which lies at +289.", "In its magnetic order, a distortion strains the crystal by up to 0.3% and shifts atoms by up to 0.02 Å, which is averaged out in the structure that is given."]}}